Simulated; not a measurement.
{"formula": "TlCaScBr6", "space_group": "P-31c", "property": "band gap", "method": {"name": "HSE06, without phonons or spin–orbit coupling, but for the values that name the coupling", "program": "dft", "known_error": "In our tests on 150 semiconductors to which it gave 1 to 4 eV, HSE06 missed the measured gap by 0.3 eV on average, and was up to about 1 eV too narrow in ionic ones."}, "notes": ["The change that spin–orbit coupling makes to the gap is from HSE06 made self-consistent with it.", "In our tests on five halides of Tl or Pb, HSE06's gap with the coupling was 0.4 to 1.0 eV narrower than the measured one."], "structure": {"cell": {"a": 7.213, "c": 13.596}, "sites": [["Tl", "2b", 0, 0, 0], ["Ca", "2c", "1/3", "2/3", 0.25], ["Sc", "2d", "2/3", "1/3", 0.25], ["Br", "12i", 0.0229, 0.3839, 0.6347]], "relaxed_in": "r²SCAN+rVV10", "starting_structure": "a calculated one from the Alexandria database"}, "values": {"band_gap_eV": 3.73, "gap_type": "indirect", "valence_top_at": "Γ", "conduction_bottom_at": "M", "least_direct_gap_eV": 3.88, "least_direct_gap_at": "Γ", "band_gap_with_spin_orbit_eV": 3.67, "least_direct_gap_with_spin_orbit_eV": 3.75}, "ground_state": {"method": "r²SCAN+rVV10", "program": "dft", "energy_above_hull_meV_per_atom": 29, "band_gap_eV": 2.92, "band_gap_with_spin_orbit_eV": 2.87, "magnetic_order": "none"}, "run_times": {"this_property": ["HSE06 single point with band energies (18 atoms, 32 k-points, bands at 1 k-point): 44 s on 32 vCPUs (Intel Xeon).", "HSE06 single point (18 atoms, 12 k-points): 10 s on 16 vCPUs (AMD EPYC).", "HSE06+SOC single point (18 atoms, 12 k-points): 52 s on 16 vCPUs (AMD EPYC).", "Together these used 40 vCPU-minutes."]}}